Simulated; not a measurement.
{"formula": "MoCrIr6", "space_group": "P-6m2", "property": "orbital make-up of the electronic states", "method": {"name": "r²SCAN, with Löwdin's projections of the states", "program": "our DFT code", "known_error": "In our tests on 61 crystals, our DFT code and VASP agreed within 0.05 eV on a centre and 1 point on a share nine times in ten, but another choice of orbitals often changes a share by 10 to 60% of itself, and typically moves a centre by 0.1 eV, or by 0.3 for an early metal's d and 0.7 for a metal's p."}, "notes": ["Our DFT code projects the states on free atoms' orbitals, made orthogonal by Löwdin's method, and our own script averages over energy, so counts and shares are approximate.", "A shell's centre is the mean energy of the middle 80% of its filled states, over all its element's atoms, and its marks are the means around their 10% and 90% points. Its count includes its share of the bonds, so a formally empty shell has one too.", "Energies are from the Fermi level, and states are counted down to −12 eV, or −17 for Mo 4d and Cr 3d. A shell may have gaps between its marks, so its centre is a mean and needn't be a level. Weight in a distant band can pull a mark far out, and the centre too.", "Densities of states are of both spins, and are converged to about 5%, except beside narrow peaks and in dips. Those at the Fermi level are averaged over about 0.1 eV, so beside a steep edge they take in its tail.", "The rest of the states lies in shells that aren't named, such as most elements' outer s, or in no orbital, as between the atoms. Most metals' empty p shells aren't projected on, so their neighbours' counts and shares take in part of that weight.", "These states are calculated without spin–orbit coupling, which would split Ir 5d.", "The remaining notes are on the crystal's structure and ground state.", "r²SCAN puts the magnetic metals Cr, Fe and Co too low in energy beside many of their compounds, so one that has been made can seem unstable, most of all where that element is among its competing phases.", "r²SCAN can give a metal moments that are too large, or that the real one lacks, and can choose the wrong order."], "values": {"filled_shells": {"Mo 4d": {"electrons_per_atom": 5.2, "centre_eV": -3.74, "lower_mark_eV": -6.9, "upper_mark_eV": -1.0}, "Cr 3d": {"electrons_per_atom": 5.0, "centre_eV": -2.5, "lower_mark_eV": -5.8, "upper_mark_eV": -0.5}, "Ir 5d": {"electrons_per_atom": 7.8, "centre_eV": -3.96, "lower_mark_eV": -6.7, "upper_mark_eV": -1.2}}, "states_at_the_fermi_level_per_eV_per_atom": 0.62, "mean_states_per_eV_per_atom_in_ranges_from_the_fermi_level": {"−1.5 to 0 eV": 0.78, "−0.3 to 0 eV": 0.63, "0 to 0.3 eV": 0.7, "0 to 1.5 eV": 0.94}, "shares_at_the_fermi_level_percent": {"Ir 5d": 63, "Cr 3d": 19, "Mo 4d": 11, "the rest": 7}, "states_at_the_fermi_level_per_eV_per_atom_of_its_element": {"Mo 4d": 0.55, "Cr 3d": 0.94, "Ir 5d": 0.52}}, "structure": {"cell": {"a": 5.464, "c": 4.36}, "sites": [["Mo", "1a", 0, 0, 0], ["Cr", "1d", "1/3", "2/3", 0.5], ["Ir", "3j", 0.4992, 0.5008, 0], ["Ir", "3k", 0.8326, 0.1674, 0.5]], "relaxed_in": "r²SCAN", "starting_structure": "a calculated one from the Open Quantum Materials Database"}, "ground_state": {"method": "r²SCAN", "program": "our DFT code", "energy_above_hull_meV_per_atom": 23, "magnetic_order": "ferromagnetic"}, "notes_on_the_results": {"notes": ["Within 1.5 eV of the Fermi level the density of states, per eV and atom and averaged over about 0.1 eV, is highest (1.24) at +1.05 eV. Within 1.5 eV of the Fermi level it is lowest (0.53) at −0.45 eV."]}, "run_times": {"this_property": ["Our DFT code, r²SCAN single point with density of states (8 atoms, 8×8×8 k-mesh, 2,940-point k-mesh for the density of states, spin-polarised): 45 s on 16 vCPUs (AMD EPYC)."]}}